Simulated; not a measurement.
{"formula": "Ba2Zn6In", "space_group": "P-3m1", "property": "orbital make-up of the electronic states", "method": {"name": "r²SCAN, with Löwdin's projections of the states", "program": "our DFT code", "known_error": "In our tests on 61 crystals, our DFT code and VASP agreed within 0.05 eV on a centre and 1 point on a share nine times in ten, but another choice of orbitals often changes a share by 10 to 60% of itself, and typically moves a centre by 0.1 eV, or by 0.3 for an early metal's d and 0.7 for a metal's p."}, "notes": ["Our DFT code projects the states on free atoms' orbitals, made orthogonal by Löwdin's method, and our own script averages over energy, so counts and shares are approximate.", "A shell's centre is the mean energy of the middle 80% of its filled states, over all its element's atoms, and its marks are the means around their 10% and 90% points. Its count includes its share of the bonds, so a formally empty shell has one too.", "In our tests against measurement (in arXiv:1505.05245 and arXiv:2007.11150), r²SCAN put the d states of Zn and Cd 1.6 to 3.2 eV too high.", "Energies are from the Fermi level, and states are counted down to −17 eV. A shell may have gaps between its marks, so its centre is a mean and needn't be a level. Weight in a distant band can pull a mark far out, and the centre too.", "Densities of states are of both spins, and are converged to about 5%, except beside narrow peaks and in dips. Those at the Fermi level are averaged over about 0.1 eV, so beside a steep edge they take in its tail.", "The empty d shell of Ba is projected on for the shares, and not for the counts.", "The d shell of Ba is wide enough to take in part of the neighbours' states, so its weight at the Fermi level can be too high.", "These states are calculated without spin–orbit coupling, which would split Ba 5p and In 5p."], "caution": "Some of these results are doubtful; see the notes after them.", "structure": {"cell": {"a": 6.163, "c": 6.301}, "sites": [["Ba", "2d", "1/3", "2/3", 0.1535], ["Zn", "6i", 0.1808, 0.8192, 0.6392], ["In", "1a", 0, 0, 0]], "relaxed_in": "r²SCAN", "starting_structure": "a guess, made by putting other elements into a known structure and scaling its cell"}, "values": {"filled_shells": {"Ba 5p": {"electrons_per_atom": 6.0, "centre_eV": -13.72, "lower_mark_eV": -13.9, "upper_mark_eV": -13.2}, "Zn 3d": {"electrons_per_atom": 10.0, "centre_eV": -7.4, "lower_mark_eV": -7.7, "upper_mark_eV": -7.0}, "In 5s": {"electrons_per_atom": 1.6, "centre_eV": -5.26, "lower_mark_eV": -7.6, "upper_mark_eV": -2.2}, "In 5p": {"electrons_per_atom": 3.5, "centre_eV": -1.83, "lower_mark_eV": -6.0, "upper_mark_eV": -0.3}}, "states_at_the_fermi_level_per_eV_per_atom": 0.46, "mean_states_per_eV_per_atom_in_ranges_from_the_fermi_level": {"−1.5 to 0 eV": 0.45, "−0.3 to 0 eV": 0.49, "0 to 0.3 eV": 0.49, "0 to 1.5 eV": 0.45}, "shares_at_the_fermi_level_percent": {"Ba 5d": 33, "In 5p": 14, "In 5s": 1, "Zn 3d": 1, "the rest": 51}, "states_at_the_fermi_level_per_eV_per_atom_of_its_element": {"Ba 5d": 0.69, "Zn 3d": 0.005, "In 5s": 0.05, "In 5p": 0.57}}, "ground_state": {"method": "r²SCAN", "program": "our DFT code", "energy_above_hull_meV_per_atom": 122, "magnetic_order": "none"}, "notes_on_the_results": {"notes": ["Within 1.5 eV of the Fermi level the density of states, per eV and atom and averaged over about 0.1 eV, is highest (0.54) at +0.80 eV. Within 1.5 eV of the Fermi level it is lowest (0.35) at −1.15 eV.", "The rest of the states lies in shells that aren't named, such as most elements' outer s, or in no orbital, as between the atoms. At the Fermi level it is so large that the named shells are a poor description. Most metals' empty p shells aren't projected on, so their neighbours' counts and shares take in part of that weight."]}, "run_times": {"this_property": ["Our DFT code, r²SCAN single point with density of states, 2 runs (9 atoms, 294 k-points, 1,584-point k-mesh for the density of states): 15 to 17 s each on 16 vCPUs (AMD EPYC).", "Of these, the runs added for the analysis of the shells (methods run: r²SCAN) used 4.0 vCPU-minutes.", "Of these, the runs added for the analysis of the Fermi level (methods run: r²SCAN) used 4.5 vCPU-minutes.", "A calculation may also rest on runs that weren't added for it."]}}